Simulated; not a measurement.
{"formula": "Sr6ZnN", "space_group": "C2/m", "property": "electric field gradients and quadrupole couplings", "method": {"name": "r²SCAN+rVV10", "program": "dft", "known_error": "These runs use the DFT code's usual PAW data, as the ground state did."}, "notes": ["The gradients are for atoms at rest. Vzz is the tensor's principal value of largest size. A coupling is the size of eQVzz/h, for the isotope's tabulated quadrupole moment Q (Stone, IAEA, INDC(NDS)-0833, 2021). A site's number counts its element's sites in the structure's order.", "The gradients are those of the magnetic state, whose order, uneven filling of the orbitals or slight distortion can give a site a gradient or an asymmetry that the structure's symmetry forbids. Where it makes a site's atoms differ, the largest is given. An NQR line leaves out the hyperfine field of that order, which would split it."], "caution": "Some of these results are doubtful; see the notes after them.", "values": {"sites": {"Sr1": {"Vzz_1e21_V_per_m2": -11.9, "asymmetry": 0.01, "isotope": "87Sr", "quadrupole_coupling_size_MHz": 87.5, "highest_NQR_line_MHz": 14.6}, "Sr2": {"Vzz_1e21_V_per_m2": -5.74, "asymmetry": 0.51, "isotope": "87Sr", "quadrupole_coupling_size_MHz": 42.3, "highest_NQR_line_MHz": 6.91}, "Zn": {"Vzz_1e21_V_per_m2": -4.4, "asymmetry": 0.24, "isotope": "67Zn", "quadrupole_coupling_size_MHz": 13.0, "highest_NQR_line_MHz": 3.85}, "N": {"Vzz_1e21_V_per_m2": 0.29, "asymmetry": 0.81, "Vzz_axis": "along b", "isotope": "14N", "quadrupole_coupling_size_MHz": 0.145, "highest_NQR_line_MHz": 0.138}}}, "structure": {"cell": {"a": 7.64, "b": 12.106, "c": 7.032, "beta": 104.39}, "sites": [["Sr", "4i", 0.2408, 0, 0.6807], ["Sr", "8j", 0.1707, 0.3478, 0.742], ["Zn", "2a", 0, 0, 0], ["N", "2d", 0, 0.5, 0.5]], "relaxed_in": "r²SCAN+rVV10", "starting_structure": "a calculated one from the Alexandria database"}, "ground_state": {"method": "r²SCAN+rVV10", "program": "dft", "energy_above_hull_meV_per_atom": 71, "magnetic_order": "ferromagnetic", "kind_of_order_is_decided_in_this_method": false}, "notes_on_the_results": {"notes": ["At Sr1, Sr2 and Zn, a coarser mesh of k-points may change the gradient by up to a quarter, or by 0.04 × 10²¹ V/m² where it is small.", "Where the asymmetry is near 1, Vzz's sign and axis say little.", "The remaining notes are on the crystal's structure and ground state.", "The magnetic order is undecided, since a rougher run with opposed spins, which are slight within the atomic spheres, ended near or below parallel spins and wasn't followed up. DFT often gives a metal weak moments that the real one lacks, so this one's may not be real."]}, "run_times": {"this_property": ["r²SCAN+rVV10 single point with electric field gradients (8 atoms, 1,452 k-points, spin-polarised): 3.6 min on 16 vCPUs (Intel Xeon).", "r²SCAN+rVV10 single point with electric field gradients on a coarser k-mesh as a check (8 atoms, 648 k-points, spin-polarised): 2.2 min on 16 vCPUs (Intel Xeon).", "Together these used 93 vCPU-minutes."]}}